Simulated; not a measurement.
{"formula": "InVO4", "space_group": "P2/c", "property": "point defect", "of": {"defect": "Si on V's site"}, "method": {"name": "r²SCAN supercell at one k-point, searched from several starting structures in PBEsol, relaxed in VASP, given its energies by single points in our DFT code, corrected for its size, and set against HSE06's band edges", "program": "VASP 6.6.1 for the supercells' structures, with our DFT code for their energies, our DFT code for the band edges and the permittivity, and pydefect 0.10.1 for the correction", "known_error": "Twenty-four acceptors' levels were 0.26 eV from measured ones on average, and mostly too deep, and localised holes were up to 0.8 eV too deep; formation energies were 0.5 eV off for Schottky and Frenkel pairs, nearly all in halides, and a like calculation of neutral oxygen vacancies was 0.8 eV off. All those tests but the oxygen vacancies' had VASP's energies for the supercells, and not our DFT code's. The cells weren't relaxed again in our DFT code, which would usually change the energies only slightly. A capture's relaxation and emission peak are more sensitive to that."}, "notes": ["Charges from +3 to −1 were calculated, in a supercell of 96 atoms whose images lie 11.0 Å apart. There, at one mean-value k-point, away from Γ, VASP relaxed 16 defect structures with PBEsol, and then, with r²SCAN, the best at each charge that the defect held. A relaxation stops, often at its first step in the second functional, once it is predicted to gain under 4 meV more in the first or 8 meV in the second, and that gain is counted. One that runs out of steps may have up to 50 meV left. The size correction (after Kumagai and Oba) uses a static permittivity of 19 to 47 by axis.", "O₂ is taken as no richer than at 1000 K and 1 bar, and all else is at 0 K.", "Its structure at a charge of +1 isn't described here, and may differ by bonds that are broken or made. Only the nearest neighbours are listed, so longer bonds may be left out. In such a compound of V, HSE06's gap may be too wide as well as too narrow, and the levels' depths err with it. The edges' error also passes into the formation energies of charged states, and of those with a shallow or localised carrier.", "The remaining notes are on the crystal's structure and ground state.", "A real form can lie above another if it is made at high pressure or temperature. DFT can also misrank two forms, as r²SCAN puts rutile above anatase, and hcp Co above bcc.", "The gap in r²SCAN is typically 20 to 30% too narrow, by our tests."], "caution": "Some of these results are doubtful; see the notes after them.", "structure": {"cell": {"a": 4.737, "b": 5.632, "c": 4.942, "beta": 92.15}, "sites": [["In", "2e", 0, 0.2005, 0.25], ["V", "2f", 0.5, 0.6809, 0.25], ["O", "4g", 0.2515, 0.1235, 0.611], ["O", "4g", 0.2897, 0.4032, 0.0441]], "relaxed_in": "r²SCAN", "starting_structure": "a calculated one from the Materials Project"}, "values": {"host_band_gap_eV": 3.04, "stable_charges": null, "transition_levels": [{"charges": "+2/+1", "above_valence_band_eV": null, "below_conduction_band_eV": null}, {"charges": "+1/0", "above_valence_band_eV": null, "below_conduction_band_eV": null}, {"charges": "0/-1", "above_valence_band_eV": null, "below_conduction_band_eV": null}], "formation_energy_with_fermi_level_at_valence_band_top_eV": {"+2": null, "+1": null, "0": 2.46, "-1": 3.42}, "formation_energy_with_fermi_level_in_mid_gap_eV": 1.9, "growth_for_these_energies": {"favours_the_defect": "most", "chemical_potentials_from_elements_at_0_K_eV": {"Si": -6.98, "V": -6.04}, "in_equilibrium_with": ["the phases into which the crystal would decompose, in its place", "O₂ gas at 1000 K and 1 bar", "solid In₂O₃ from the Materials Project", "solid InV₃O₉ from Alexandria", "solid In₂Si₂O₇ from the Materials Project"]}, "unpaired_electrons": {"+2": null, "+1": 0, "0": 1, "-1": 0}, "capture_of_a_carrier": {"charge_before": 0, "captures": "electron", "zero_phonon_line_eV": 2.08, "relaxation_energy_eV": 0.71, "mean_phonon_energy_meV": 57, "huang_rhys_factor": 12.4, "classical_barrier_to_nonradiative_capture_eV": 0.67, "emission_peak_if_radiative_eV": 1.37, "emission_width_at_300_K_eV": 0.53}}, "ground_state": {"method": "r²SCAN", "program": "our DFT code", "energy_above_hull_meV_per_atom": 57, "magnetic_order": "none"}, "notes_on_the_results": {"notes": ["Aligned by the mean electrostatic potential, HSE06's valence-band top lies 0.66 eV below r²SCAN's, and its conduction-band bottom 0.43 eV above r²SCAN's, whose gap is 1.94 eV with the supercell's settings. Unless it is said below, a deep level stays put while those edges move, so its depth changes by that edge's shift.", "The formation energies and levels are from single points in our DFT code with r²SCAN, at the same k-point, on the structures that VASP relaxed: the perfect cell's and the defect's at charges of +2, +1, 0 and −1, and also as the trapped hole distorts it. The elements' energies are our DFT code's too, as the chemical potentials are. The structures, the spins, the orbitals that decide which states count and the relaxation that follows a capture are VASP's. So are r²SCAN's own gap and band edges above, and the energy by which the perfect crystal traps a carrier, which therefore compares only roughly with the energies here.", "At the level (0/−1) the hole is localised on a single O (one with 2 In and 1 Si neighbours). Its energy is taken from the orbital that it empties, in the distorted cell with that orbital filled, since r²SCAN would spread it out, and moves with the valence-band top from r²SCAN to HSE06.", "At a charge of −1, it has 6 O at 1.74 to 1.91 Å, where V had 6 O at 1.73 to 2.10 Å. At a charge of +2, with one unpaired electron and 84% of the atoms' spin on two O, it has 6 O at 1.67 to 1.87 Å, where V had 6 O at 1.73 to 2.10 Å, and lies 0.6 Å off the site, and two O have formed a bond of 1.38 Å. At a charge of 0 the defect has the localised hole. 73% of its orbital is on one O. The O's bond to Si, of 1.74 Å, lengthens by 0.08 Å, and its 2 bonds to In, of 2.10 to 2.21 Å, lengthen by between 0.10 and 0.17 Å.", "These energies put the crystal 12 meV per atom above its competing phases of other formulas, which is within the functional's error, so it is taken as level with them, which narrows the chemical potentials' range or fixes them.", "At a charge of 0 the defect can capture an electron from the conduction-band bottom, which frees 2.08 eV. The atoms then move, by 2.1 amu^½ Å in mass-weighted distance, and give 0.71 eV to phonons, so the emission peaks at 1.37 eV. Of that relaxation, 0.24 eV is the correction for the cell's size, mostly for the ions' polarisation beyond it. The motion and its forces are only those within the cell. By the forces that set off that motion, the phonons' mean energy is 57 meV, and so the Huang–Rhys factor is 12. That makes the band 0.47 eV wide at half its height in the cold, and 0.53 eV at 300 K. The two states' parabolas cross 0.67 eV up, which is the classical barrier to capture without light. Any error in HSE06's gap passes into these energies. Stiff modes rule the phonons' mean energy, so the Huang–Rhys factor is a lower bound. In our tests in GaN, this method's emission peaks were 0.15 to 0.9 eV too low.", "The closed shell at a charge of +1 came out unstable beside a stable open one, from whose structure it wasn't started. So a lower form or spin of it may have been missed, and its energy and levels aren't settled. By this method a hole also traps itself in the perfect crystal, by perhaps 0.20 eV, so no more than the rest of its depth binds it to the defect.", "These numbers aren't settled, and are only for information. With the Fermi level at the valence-band top, the formation energy came out at 2.12 eV at a charge of +1.", "With two or more holes, this defect may have a lower structure than the search found, since two O atoms can then bond, and not every pair was tried. So the values that this is likeliest to change aren't given, and the others are for the structures that were found.", "The remaining notes are on the crystal's structure and ground state.", "The crystal lies 57 meV per atom above another structure of this formula, a measured one (COD 2106117) in space group Cmcm."]}, "run_times": {"this_property": ["Our DFT code, r²SCAN single point, 7 runs: from 10 s (12 atoms, 72 k-points) to 1.7 min (96 atoms, 1 k-point, spin-polarised) on 4 vCPUs, summing to 6.3 min.", "Our DFT code, HSE06 single point with band energies (12 atoms, 72 k-points, bands at 2 k-points): 41 s on 16 vCPUs (AMD EPYC).", "Our DFT code, r²SCAN single point with band energies, 2 runs (12 atoms, 160 k-points): 9 s (bands at 4 k-points) and 13 s (bands at 18 k-points) on 4 vCPUs.", "Our DFT code, r²SCAN DFPT Γ-point phonons, permittivity and Born charges with their ground state (12 atoms, 108 k-points, further k-points of its own for the field's response): 29 s on 16 vCPUs (AMD EPYC).", "pydefect, finite-size charge corrections, 24 runs: 1 to 3 s each on 4 vCPUs, summing to 52 s.", "Its runs, timed or not, include those on the perfect crystal, and any on an element, but not those behind its hull of competing phases."]}}